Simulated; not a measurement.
{"formula": "K2C2O4·H2O", "space_group": "C2/c", "property": "phonon spectrum", "method": {"name": "harmonic phonons by finite displacements in r²SCAN", "program": "The DFT code for the forces and phonopy 4.13 for the interpolation, with our own scripts for the force constants and sums", "known_error": "In our tests of r²SCAN on insulators without moments, the highest optical frequency at Γ, without any longitudinal shift, was typically 1.3% from the measured one (91 crystals) and the entropy at 298 K 1.2% (62), with nine in ten within about 6 and 4%, but one soft polar mode was 30% too low."}, "notes": ["The force constants are from frozen waves at 6 distinct wavevectors, on a superlattice that is at least 10 Å across.", "The LO–TO splitting is from Born charges and ε∞ found by perturbation theory with r²SCAN.", "The optical frequencies at Γ are without the shift of the longitudinal modes.", "The sums over the modes are given whether or not the crystal survives to each temperature, and leave out anharmonicity and thermal expansion.", "An instability between the calculated wavevectors could be missed, as could a weak one to a uniform strain.", "The Debye temperature is that of a Debye spectrum with the same mean frequency, and can lie far from the usual one, which rests on the sound waves.", "The dispersion's lines are in the reciprocal axes of the conventional cell, and run from Γ up to the wave that doubles the primitive cell. A point with * is interpolated, which is least sure for the lowest branches, and can make a real mode imaginary. At ζ = 0 the longitudinal modes have their shift for that direction.", "Wavevectors q are in the reciprocal axes of the conventional cell.", "The remaining notes are on the crystal's structure and ground state.", "The gap in r²SCAN is typically 20 to 30% too narrow, by our tests."], "values": {"has_imaginary_modes": false, "highest_frequency_cm-1": 3408, "optical_frequencies_at_gamma_cm-1": [61, 63, 86, 86, 93, 103, 110, 111, 120, 121, 122, 124, 126, 134, 138, 140, 142, 156, 156, 163, 164, 166, 171, 172, 177, 204, 213, 224, 226, 355, 362, 471, 471, 511, 518, 574, 575, 694, 718, 755, 767, 817, 820, 830, 841, 873, 875, 886, 887, 1329, 1342, 1433, 1433, 1608, 1611, 1614, 1619, 1684, 1688, 3334, 3335, 3347, 3375], "highest_longitudinal_frequency_at_gamma_cm-1": 3408, "frequencies_at_zone_boundary_cm-1": {"q = (0, 0, 1/2)": [38, 38, 41, 41, 73, 73, 96, 96, 100, 100, 108, 108, 124, 124, 125, 125, 134, 134, 146, 146, 156, 156, 159, 159, 168, 168, 189, 189, 218, 218, 231, 231, 359, 359, 471, 471, 517, 517, 574, 574, 714, 714, 761, 761, 819, 819, 841, 841, 874, 874, 886, 886, 1343, 1343, 1433, 1433, 1609, 1609, 1617, 1617, 1686, 1686, 3334, 3334, 3375, 3375], "q = (1/2, 1/2, 1/2)": [41, 63, 71, 78, 80, 88, 89, 97, 97, 100, 100, 109, 111, 125, 128, 129, 136, 142, 145, 150, 154, 157, 162, 166, 171, 172, 177, 182, 211, 212, 225, 229, 355, 364, 468, 477, 513, 517, 574, 580, 694, 710, 757, 782, 817, 819, 830, 841, 874, 874, 885, 887, 1328, 1340, 1432, 1434, 1614, 1615, 1631, 1665, 1686, 1690, 3335, 3343, 3348, 3376], "q = (1/2, 1/2, 0)": [47, 69, 71, 75, 79, 80, 88, 98, 99, 103, 105, 110, 114, 122, 122, 134, 136, 139, 144, 146, 156, 157, 158, 163, 170, 176, 180, 182, 210, 212, 226, 227, 359, 361, 468, 475, 514, 517, 574, 580, 700, 703, 760, 779, 818, 819, 831, 840, 874, 874, 886, 886, 1328, 1340, 1432, 1434, 1614, 1615, 1631, 1664, 1688, 1689, 3335, 3339, 3360, 3367], "q = (1, 0, 0)": [49, 74, 74, 81, 85, 87, 90, 95, 101, 102, 102, 114, 115, 127, 129, 135, 136, 138, 144, 152, 159, 161, 162, 165, 175, 175, 178, 182, 209, 210, 225, 229, 361, 368, 467, 471, 511, 518, 578, 582, 693, 705, 764, 783, 819, 830, 832, 834, 874, 875, 882, 888, 1330, 1334, 1432, 1434, 1624, 1624, 1645, 1657, 1688, 1691, 3334, 3351, 3353, 3363], "q = (1, 0, 1/2)": [66, 66, 76, 76, 82, 82, 95, 95, 102, 102, 111, 111, 125, 125, 128, 128, 138, 138, 149, 149, 159, 159, 162, 162, 175, 175, 179, 179, 208, 208, 229, 229, 364, 364, 469, 469, 514, 514, 580, 580, 698, 698, 774, 774, 824, 824, 834, 834, 874, 874, 886, 886, 1332, 1332, 1433, 1433, 1622, 1622, 1654, 1654, 1689, 1689, 3339, 3339, 3361, 3361]}, "dispersion_cm-1": {"(ζ, 0, 0)": {"ζ = 0": [0, 0, 0, 63, 63, 86, 86, 101, 103, 110, 111, 120, 122, 124, 126, 130, 135, 138, 140, 142, 156, 156, 164, 166, 171, 172, 177, 199, 204, 224, 226, 226, 355, 362, 471, 471, 517, 517, 574, 575, 698, 718, 755, 772, 817, 820, 841, 853, 873, 875, 886, 887, 1332, 1342, 1433, 1433, 1608, 1614, 1619, 1667, 1684, 1688, 3334, 3335, 3363, 3375], "ζ = 1/2*": [38, 45, 61, 74, 83, 84, 91, 95, 98, 101, 107, 112, 118, 127, 129, 129, 136, 139, 147, 147, 156, 159, 164, 166, 171, 174, 177, 187, 206, 217, 227, 229, 360, 360, 469, 472, 513, 517, 577, 580, 702, 702, 768, 774, 818, 821, 838, 845, 874, 875, 884, 887, 1331, 1338, 1433, 1434, 1617, 1617, 1635, 1663, 1687, 1688, 3334, 3335, 3363, 3375], "ζ = 1": [49, 74, 74, 81, 85, 87, 90, 95, 101, 102, 102, 114, 115, 127, 129, 135, 136, 138, 144, 152, 159, 161, 162, 165, 175, 175, 178, 182, 209, 210, 225, 229, 361, 368, 467, 471, 511, 518, 578, 582, 693, 705, 764, 783, 819, 830, 832, 834, 874, 875, 882, 888, 1330, 1334, 1432, 1434, 1624, 1624, 1645, 1657, 1688, 1691, 3334, 3351, 3353, 3363]}, "(0, ζ, 0)": {"ζ = 0": [0, 0, 0, 61, 63, 86, 86, 93, 103, 110, 111, 120, 121, 122, 124, 128, 134, 140, 140, 142, 156, 156, 163, 164, 168, 171, 177, 204, 213, 217, 225, 226, 355, 363, 471, 471, 511, 523, 574, 575, 694, 718, 760, 767, 817, 820, 830, 841, 873, 875, 886, 887, 1329, 1347, 1433, 1433, 1611, 1614, 1619, 1644, 1685, 1688, 3334, 3347, 3349, 3375], "ζ = 1/2*": [42, 57, 72, 80, 86, 89, 91, 93, 97, 103, 105, 108, 109, 112, 122, 129, 133, 140, 147, 152, 155, 156, 162, 165, 172, 176, 177, 189, 204, 219, 221, 232, 356, 366, 470, 473, 511, 520, 576, 579, 695, 708, 762, 776, 819, 821, 831, 833, 874, 874, 884, 887, 1332, 1335, 1433, 1433, 1618, 1629, 1629, 1648, 1686, 1689, 3334, 3352, 3353, 3360], "ζ = 1": [49, 74, 74, 81, 85, 87, 90, 95, 101, 102, 102, 114, 115, 127, 129, 135, 136, 138, 144, 152, 159, 161, 162, 165, 175, 175, 178, 182, 209, 210, 225, 229, 361, 368, 467, 471, 511, 518, 578, 582, 693, 705, 764, 783, 819, 830, 832, 834, 874, 875, 882, 888, 1330, 1334, 1432, 1434, 1624, 1624, 1645, 1657, 1688, 1691, 3334, 3351, 3353, 3363]}, "(0, 0, ζ)": {"ζ = 0": [0, 0, 0, 61, 63, 86, 86, 97, 103, 110, 111, 120, 122, 122, 124, 126, 137, 138, 140, 142, 156, 156, 164, 166, 166, 172, 177, 190, 204, 224, 226, 240, 356, 362, 471, 471, 516, 517, 574, 575, 711, 718, 755, 767, 817, 820, 840, 841, 873, 875, 886, 887, 1342, 1344, 1433, 1433, 1608, 1611, 1614, 1619, 1684, 1688, 3334, 3335, 3375, 3375], "ζ = 1/4*": [20, 21, 39, 54, 56, 85, 91, 96, 105, 108, 110, 110, 122, 123, 125, 125, 135, 136, 143, 146, 156, 156, 160, 162, 167, 170, 185, 190, 208, 224, 226, 237, 357, 361, 471, 471, 516, 517, 574, 575, 712, 717, 757, 765, 817, 820, 840, 841, 873, 875, 886, 887, 1342, 1344, 1433, 1433, 1609, 1610, 1615, 1619, 1685, 1687, 3334, 3335, 3375, 3375], "ζ = 1/2": [38, 38, 41, 41, 73, 73, 96, 96, 100, 100, 108, 108, 124, 124, 125, 125, 134, 134, 146, 146, 156, 156, 159, 159, 168, 168, 189, 189, 218, 218, 231, 231, 359, 359, 471, 471, 517, 517, 574, 574, 714, 714, 761, 761, 819, 819, 841, 841, 874, 874, 886, 886, 1343, 1343, 1433, 1433, 1609, 1609, 1617, 1617, 1686, 1686, 3334, 3334, 3375, 3375]}}, "density_of_states": {"bin_width_cm-1": 200, "percent_of_modes": [42, 9, 9, 6, 12, 0, 3, 3, 9, 0, 0, 0, 0, 0, 0, 0, 6, 0]}, "mean_frequency_cm-1": 708, "mean_frequency_by_element_cm-1": {"K": 126, "H": 1704, "C": 952, "O": 446}, "debye_temperature_of_the_mean_frequency_K": 1359, "widest_gap_cm-1": 1638, "branch_groups": [{"branches": 32, "range_cm-1": [0, 245], "kinetic_energy_percent": {"O": 55, "K": 37}}, {"branches": 2, "range_cm-1": [355, 368], "kinetic_energy_percent": {"O": 94}}, {"branches": 2, "range_cm-1": [467, 477], "kinetic_energy_percent": {"O": 88, "C": 11}}, {"branches": 2, "range_cm-1": [511, 523], "kinetic_energy_percent": {"C": 71, "O": 28}}, {"branches": 2, "range_cm-1": [574, 583], "kinetic_energy_percent": {"O": 82, "C": 17}}, {"branches": 2, "range_cm-1": [693, 723], "kinetic_energy_percent": {"H": 83, "O": 12}}, {"branches": 2, "range_cm-1": [755, 783], "kinetic_energy_percent": {"O": 53, "H": 26, "C": 20}}, {"branches": 4, "range_cm-1": [816, 856], "kinetic_energy_percent": {"H": 84, "O": 11}}, {"branches": 2, "range_cm-1": [873, 875], "kinetic_energy_percent": {"C": 84, "O": 14}}, {"branches": 2, "range_cm-1": [882, 889], "kinetic_energy_percent": {"O": 63, "C": 28}}, {"branches": 2, "range_cm-1": [1328, 1351], "kinetic_energy_percent": {"O": 55, "C": 45}}, {"branches": 2, "range_cm-1": [1432, 1434], "kinetic_energy_percent": {"C": 61, "O": 39}}, {"branches": 4, "range_cm-1": [1608, 1674], "kinetic_energy_percent": {"C": 70, "O": 28}}, {"branches": 2, "range_cm-1": [1684, 1691], "kinetic_energy_percent": {"H": 89}}, {"branches": 4, "range_cm-1": [3329, 3408], "kinetic_energy_percent": {"H": 94}}], "zero_point_energy_meV_per_atom": 131.7, "vibrational_free_energy_meV_per_atom": {"50 K": 131, "100 K": 129, "200 K": 118, "298 K": 100, "600 K": 16, "1000 K": -141}, "vibrational_entropy_J_per_K_mol_atoms": {"50 K": 2.3, "100 K": 7.0, "200 K": 14.6, "298 K": 20.2, "600 K": 32.3, "1000 K": 42.9}, "isochoric_heat_capacity_J_per_K_mol_atoms": {"50 K": 4.6, "100 K": 9.0, "200 K": 12.8, "298 K": 15.2, "600 K": 19.4, "1000 K": 21.8}, "isochoric_specific_heat_at_298_K_J_per_g_K": 0.906, "mean_on_site_force_constant_N_per_m": {"K": 42, "H": 253, "C": 853, "O": 428}, "rms_displacement_along_one_axis_at_298_K_Å": {"K": 0.152, "H": 0.196, "C": 0.134, "O": 0.168}, "rms_displacement_along_one_axis_at_0_K_Å": {"K": 0.064, "H": 0.137, "C": 0.061, "O": 0.077}, "rms_displacement_by_axis_at_298_K_Å": {"K": {"a": 0.167, "b": 0.149, "c": 0.143}, "H": {"a": 0.21, "b": 0.185, "c": 0.182}, "C": {"a": 0.147, "b": 0.13, "c": 0.123}, "O": {"a": 0.18, "b": 0.152, "c": 0.155}}}, "structure": {"cell": {"a": 8.907, "b": 6.318, "c": 10.511, "beta": 109.75}, "sites": [["K", "8f", 0.1365, 0.1603, 0.1346], ["H", "8f", 0.0354, 0.4168, 0.691], ["C", "8f", 0.2302, 0.3244, 0.5523], ["O", "4e", 0, 0.4891, 0.25], ["O", "8f", 0.1167, 0.2665, 0.5904], ["O", "8f", 0.1857, 0.0139, 0.4084]], "relaxed_in": "r²SCAN", "starting_structure": "a calculated one from the Materials Project"}, "ground_state": {"method": "r²SCAN", "program": "dft", "energy_above_hull_meV_per_atom": 46, "magnetic_order": "none"}, "notes_on_the_results": {"notes": ["The zone's boundary is listed only where a wave doubles the cell. The softest mode there has 45% of its kinetic energy on O, 41% on K and 12% on C. O moves furthest."]}, "run_times": {"this_property": ["r²SCAN single point (22 atoms, 64 k-points): 26 s on 4 vCPUs (AMD EPYC).", "r²SCAN single point, 151 runs: from 7 s (22 atoms, 64 k-points) to 19 s (44 atoms, 32 k-points) on 16 vCPUs, summing to 33 min.", "r²SCAN DFPT permittivity and Born charges with their ground state (22 atoms, 36 k-points, further k-points of its own for the field's response): 12 s on 16 vCPUs (AMD EPYC).", "phonopy, phonon spectrum and thermal properties from given force constants (22 atoms): 32 s on 4 vCPUs (Intel Xeon).", "phonopy, phonon density of states from given force constants (22 atoms): 14 s on 4 vCPUs (Intel Xeon).", "phonopy, phonon dispersion from given force constants (22 atoms): 2 s on 4 vCPUs (Intel Xeon).", "Together these used 9.0 vCPU-hours."]}}